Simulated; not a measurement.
{"molecule": "Hf(NH2)", "what": "The cross section and rate for the ionisation of amidohafnium by electrons, with its polarisability, in the gas", "formula": "H2HfN", "ligands": {"NH2": "amido"}, "about": "Each species is calculated as one molecule in vacuum, in its lowest form found. Molecules are chosen to fill series, and some have never been made.", "series": ["The ions of M(NH2), in the gas", "The ions of HfX, in the gas", "The ions of HfCpₙ(NH2), in the gas", "The ions of HfFₙ(NH2), in the gas", "The ions of HfClₙ(NH2), in the gas", "The ions of Hf(NH2)ₙ, in the gas", "The ions of Hf(NH2)(NMe2)ₙ, in the gas"], "method": {"structure": "The lowest form found of the neutral, a doublet, from starts that the learned potential OrbMol-v2 proposed. It was relaxed in ωB97X-D3(BJ), in PySCF.", "cross_section": "The binary-encounter-Bethe (BEB) model of Kim and Rudd (Phys. Rev. A 50, 3954), a formula with no fitted constant, on the binding and kinetic energies of Hartree–Fock orbitals from PySCF 2.15.1. Those are in def2-TZVP. The level with the largest share (76%) of the orbital that ωB97X-D3(BJ)'s ion lacks is moved to ωB97M-V's vertical ionisation energy, as is any that lies above that, and the others keep Hartree–Fock's energies, which are often too deep. The rates depend strongly on those levels, so they're rougher than the peak. It's the total over all the ions that a collision gives, but leaves out excitation followed by autoionisation. Orbitals of like energies are listed together. Atoms beyond Ne have that basis uncontracted, and SBKJC core potentials, after Huo and Kim (Chem. Phys. Lett. 319, 576). Ionisation from those cores is left out.", "on_G₀W₀'s_levels": "The same sum, on ωB97X-D3(BJ)'s orbitals in that basis, with their binding energies from PySCF's G₀W₀ (density-fitted, by analytic continuation), and with no level moved. Each estimates a band of the photoelectron spectrum, without spin–orbit coupling, though beyond about 20 eV a real band often breaks up into satellites. Levels that DFT puts deeper than 40 eV only keep DFT's energies, and are marked so. A level's make-up is Löwdin's, in the free atoms' orbitals. Each spin has levels of its own, which only roughly stand for the ion's multiplets.", "dipole_and_polarisability": "ωB97M-V without its VV10 term, in PySCF, with all electrons in x2c-TZVPPall and diffuse functions. The polarisability is the electronic part alone, from the dipole in small static fields."}, "checks_against_measurements": ["On 1 measured peak cross section of a transition metal's compound, BEB on Hartree–Fock's levels is off by 0.30 Å² (2.0%), but that is too few to judge. BEB on G₀W₀'s levels is off by 9.7%.", "The rates, and the cross sections away from the peak, aren't checked.", "On 23 measured first photoelectron bands of transition metals' compounds (mostly closed shells), G₀W₀ is off by a mean of 0.25 eV (2.6%) and at most 0.7 eV, which passes the limit of 5% that was set beforehand. Their deeper levels aren't checked.", "On 16 measured polarisabilities (of hydrides, halides, three metallocenes and OsO4), ωB97M-V is off by a mean of 0.31 Å³ (3.6%), which passes the limit of 6% that was set beforehand, as do its trends. It had no case like this one, so this counts as unchecked."], "doubts": ["Some of these results are doubtful; see the notes after them."], "vertical_ionisation_energy_eV": {"ωB97M-V": 6.36, "PBE0-D3(BJ)": 6.36, "r²SCAN-D4": 6.3, "B2GP-PLYP-D3(BJ)": 6.36, "CCSD(T)": 6.4}, "Hartree–Fock_orbitals_[binding_eV,kinetic_eV,electrons]": [[6.0, 9.4, 1, "moved to the ionisation energy"], [7.1, 14.7, 1], [7.6, 33.8, 1, "moved to the ionisation energy"], [10.8, 36.3, 1], [11.1, 38.4, 1], [14.6, 42.7, 2], [17.4, 34.6, 2], [29.8, 50.6, 2], [43.3, 44.2, 2], [45.0, 43.0, 4], [81.1, 33.1, 2], [422.5, 601.9, 2]], "BEB_cross_section_Å²": {"8 eV": 1.16, "10 eV": 2.63, "12 eV": 3.87, "15 eV": 5.36, "20 eV": 7.15, "30 eV": 8.89, "50 eV": 9.58, "70 eV": 9.33, "100 eV": 8.57, "200 eV": 6.38, "500 eV": 3.61, "1000 eV": 2.16}, "its_peak": {"eV": 50, "Å²": 9.58}, "BEB_rate_coefficient_for_Maxwellian_electrons_m³_per_s": {"kT = 2 eV": {"value": 2.8e-15, "with_the_methods'_highest_and_lowest_ionisation_energies": [2.7e-15, 2.9e-15]}, "kT = 3 eV": {"value": 1.1e-14, "with_the_methods'_highest_and_lowest_ionisation_energies": [1.1e-14, 1.1e-14]}, "kT = 5 eV": {"value": 3.8e-14, "with_the_methods'_highest_and_lowest_ionisation_energies": [3.7e-14, 3.8e-14]}, "kT = 10 eV": {"value": 1.1e-13, "with_the_methods'_highest_and_lowest_ionisation_energies": [1.1e-13, 1.2e-13]}}, "on_G₀W₀'s_levels": {"G₀W₀_levels_[binding_eV,kinetic_eV,electrons,make-up]": [[6.0, 32.9, 1, "95% Hf 5d"], [6.5, 12.2, 1, "86% Hf 6s"], [7.1, 14.1, 1, "82% Hf 6s"], [10.1, 38.4, 2, "86% N 2p"], [13.4, 43.4, 2, "70% N 2p"], [16.4, 35.5, 2, "64% N 2p, 31% H 1s"], [25.9, 51.2, 2, "61% N 2s, 29% H 1s"], [39.9, 43.9, 1, "100% Hf 5p"], [40.5, 43.5, 3, "99% Hf 5p", "DFT's"], [40.9, 43.3, 2, "98% Hf 5p", "DFT's"], [72.9, 33.6, 2, "99% Hf 5s", "DFT's"], [391.4, 601.4, 2, "100% N 1s", "DFT's"]], "BEB_cross_section_Å²": {"8 eV": 1.17, "10 eV": 2.61, "12 eV": 3.95, "15 eV": 5.55, "20 eV": 7.47, "30 eV": 9.35, "50 eV": 10.2, "70 eV": 9.93, "100 eV": 9.14, "200 eV": 6.82, "500 eV": 3.86, "1000 eV": 2.31}, "its_peak": {"eV": 52, "Å²": 10.2}, "BEB_rate_coefficient_for_Maxwellian_electrons_m³_per_s": {"kT = 2 eV": 2.8e-15, "kT = 3 eV": 1.1e-14, "kT = 5 eV": 3.9e-14, "kT = 10 eV": 1.2e-13}, "agreement": "Its first level, at 6.01 eV, is 4% below ωB97M-V's vertical ionisation energy without its spin–orbit shift. Its peak is 6% above that on Hartree–Fock's levels, and its rate at kT = 3 eV is 3% above theirs."}, "in_ωB97M-V": {"dipole_moment_D": 0.51, "mean_polarisability_Å³": 15.1}, "atoms_in_ωB97X-D3(BJ)_Å": "Hf 0.000 0.000 0.000; N 0.775 0.226 1.825; H 0.622 1.027 2.427; H 1.382 -0.441 2.287", "notes_on_the_results": {"doubts": ["In ωB97M-V, Hf(NH2)⁺ at the neutral's structure is a mixture of spins (⟨S²⟩ is 0.25, against 0.00 for a pure singlet), and no energy is corrected for that."]}, "run_times": ["ωB97X-D3(BJ) relaxations of a neutral species, with its vibrations, and its single points in four functionals and with spin–orbit coupling, and its ions at that structure, its Hartree–Fock orbitals and its dipole in small fields, in PySCF (4 atoms): 511 s on 4 vCPUs (AMD EPYC).", "ωB97X-D3(BJ) single points of a neutral and its cation, with the neutral's Hartree–Fock orbitals and G0W0 levels, in PySCF (4 atoms): 36 s on 4 vCPUs (AMD EPYC)."]}